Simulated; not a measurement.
{"formula": "Ti2Pt2GeSi", "space_group": "Pm", "property": "relaxed structure and formation energy", "method": {"name": "r²SCAN", "program": "dft", "known_error": "On alloys and other crystals with few anions or none in our tests, it missed measured formation enthalpies by 0.05 eV per atom and volumes by 1.5% on average. Its competing phases and elements may have used any of our builds. Put on one zero, their energies agreed within 0.13 meV per atom in nine of ten, but about one magnetic run in fifty ended in another state."}, "notes": ["A learned potential took the relaxation's first steps, and DFT finished it. No distortion of lower symmetry was looked for, except any that an order of spins or orbitals brings, so the crystal may be unstable against one.", "The values with spin–orbit coupling rest on a further run, with no atom moved. All the others leave it out.", "The hull is built from a list of measured and predicted phases of these elements, in the same method. Most of those were relaxed by a learned potential and then loosely by DFT, which in a few left the potential's cell as it was.", "In our tests the cohesive energies of 22 transition metals missed by 0.4 eV per atom on average, and a compound carries its elements' errors in proportion.", "A label such as Ti1 counts that element's sites, in the structure's order.", "Our list of phases has no other structure of this formula, so none was compared.", "In an intermetallic compound, boride, carbide or silicide of a transition metal, the gap in r²SCAN can be too wide as well as too narrow.", "With spin–orbit coupling a gap in r²SCAN is usually too narrow, so it needn't be nearer the real one than the gap without."], "caution": "Some of these results are doubtful; see the notes after them.", "values": {"formation_energy_eV_per_atom": -1.017, "energy_above_hull_meV_per_atom": 5, "cohesive_energy_eV_per_atom": 5.9, "band_gap_eV": 1.08, "gap_is_direct": false, "least_direct_gap_eV": 1.1, "density_g_per_cm3": 9.45, "volume_Å3_per_atom": 17.18, "magnetic_order": "none", "formation_energy_with_spin_orbit_eV_per_atom": -1.017, "band_gap_with_spin_orbit_eV": 0.94, "least_direct_gap_with_spin_orbit_eV": 0.96, "dimensions_of_bonding": 3, "is_polar": true, "nearest_neighbours_Å": {"Pt–Si": 2.52, "Ti–Pt": 2.52, "Pt–Ge": 2.56}, "neighbours": {"Ti1 and Ti6": "4 Pt at 2.53 to 2.62 Å, 3 Si at 2.93 to 2.96 Å and 3 Ge at 2.94 to 2.98 Å", "Ti2 and Ti7": "4 Pt at 2.55 to 2.59 Å, 2 Si at 2.95 to 2.97 Å and 4 Ge at 2.94 to 2.97 Å", "Ti3": "4 Pt (2 at 2.52 and 2 at 2.54 Å), 5 Si (3 at 2.94 and 2 at 2.95 Å) and 1 Ge at 2.96 Å", "Ti4 and Ti5": "4 Pt at 2.52 to 2.59 Å, 2 Ge at 2.93 to 2.96 Å and 4 Si at 2.94 to 2.96 Å", "Ti8": "4 Pt (3 at 2.57 and 1 at 2.58 Å), 5 Ge (2 at 2.95, 2 at 2.96 and 1 at 2.99 Å) and 1 Si at 2.95 Å", "Pt1, Pt2 and Pt5": "4 Ti at 2.52 to 2.57 Å, 3 Si at 2.53 to 2.55 Å and 1 Ge at 2.59 to 2.60 Å", "Pt3, Pt7 and Pt8": "2 Si at 2.53 Å, 4 Ti at 2.53 to 2.59 Å and 2 Ge at 2.58 to 2.59 Å", "Pt4": "4 Ge (1 at 2.56 and 3 at 2.57 Å) and 4 Ti (3 at 2.57 and 1 at 2.58 Å)", "Pt6": "1 Si at 2.52 Å, 4 Ti (3 at 2.55 and 1 at 2.62 Å) and 3 Ge (2 at 2.57 and 1 at 2.58 Å)", "Ge1, Ge2, Ge3 and Ge4": "4 Pt at 2.56 to 2.60 Å and 6 Ti at 2.93 to 2.99 Å", "Si1, Si2, Si3 and Si4": "4 Pt at 2.52 to 2.55 Å and 6 Ti at 2.93 to 2.97 Å"}, "lowest_mixture_of_other_formulas": [{"formula": "TiPtGe", "space_group": "F-43m", "share_of_atoms": 0.5, "formation_energy_eV_per_atom": -0.974, "structure_is_from": "the Materials Project"}, {"formula": "TiPtSi", "space_group": "Pnma", "share_of_atoms": 0.5, "formation_energy_eV_per_atom": -1.069, "structure_is_from": "the Materials Project"}], "energy_above_that_mixture_meV_per_atom": 5}, "structure": {"cell": {"a": 10.231, "b": 4.175, "c": 10.234, "beta": 109.45}, "sites": [["Ti", "1a", 0, 0, 0], ["Ti", "1a", 0.2484, 0, 0.7461], ["Ti", "1a", 0.4968, 0, 0.4967], ["Ti", "1a", 0.7458, 0, 0.2471], ["Ti", "1b", 0.1223, 0.5, 0.3737], ["Ti", "1b", 0.3727, 0.5, 0.1227], ["Ti", "1b", 0.6248, 0.5, 0.8726], ["Ti", "1b", 0.8713, 0.5, 0.6212], ["Pt", "1a", 0.2509, 0, 0.4972], ["Pt", "1a", 0.4959, 0, 0.2503], ["Pt", "1a", 0.7533, 0, 0.002], ["Pt", "1a", 0.9977, 0, 0.7474], ["Pt", "1b", 0.1239, 0.5, 0.1284], ["Pt", "1b", 0.3741, 0.5, 0.8676], ["Pt", "1b", 0.6187, 0.5, 0.6184], ["Pt", "1b", 0.867, 0.5, 0.3682], ["Ge", "1a", 0.4987, 0, 0.9977], ["Ge", "1a", 0.7474, 0, 0.7476], ["Ge", "1a", 0.997, 0, 0.4964], ["Ge", "1b", 0.1239, 0.5, 0.874], ["Si", "1a", 0.2478, 0, 0.2486], ["Si", "1b", 0.3728, 0.5, 0.6213], ["Si", "1b", 0.6209, 0.5, 0.3717], ["Si", "1b", 0.8737, 0.5, 0.1236]], "relaxed_in": "r²SCAN", "before_relaxation": {"source": "a calculated one from the Open Quantum Materials Database", "space_group": "Pm", "cell": {"a": 10.272, "b": 4.191, "c": 10.277, "beta": 109.46}, "sites": [["Ti", "1a", 0, 0, 0], ["Ti", "1a", 0.2482, 0, 0.7455], ["Ti", "1a", 0.4968, 0, 0.4964], ["Ti", "1a", 0.7457, 0, 0.2468], ["Ti", "1b", 0.1226, 0.5, 0.3735], ["Ti", "1b", 0.3727, 0.5, 0.1228], ["Ti", "1b", 0.6247, 0.5, 0.8724], ["Ti", "1b", 0.8709, 0.5, 0.6206], ["Pt", "1a", 0.2513, 0, 0.4969], ["Pt", "1a", 0.496, 0, 0.2503], ["Pt", "1a", 0.7535, 0, 0.0021], ["Pt", "1a", 0.9974, 0, 0.7469], ["Pt", "1b", 0.1241, 0.5, 0.1285], ["Pt", "1b", 0.3739, 0.5, 0.8671], ["Pt", "1b", 0.6184, 0.5, 0.6179], ["Pt", "1b", 0.8669, 0.5, 0.3675], ["Ge", "1a", 0.4984, 0, 0.9975], ["Ge", "1a", 0.7472, 0, 0.7475], ["Ge", "1a", 0.9971, 0, 0.4959], ["Ge", "1b", 0.1237, 0.5, 0.8737], ["Si", "1a", 0.2479, 0, 0.2484], ["Si", "1b", 0.3728, 0.5, 0.6211], ["Si", "1b", 0.621, 0.5, 0.3714], ["Si", "1b", 0.8737, 0.5, 0.1233]]}}, "notes_on_the_results": {"notes": ["The formation energy is relative to ω-Ti (lower in r²SCAN than its usual form), fcc Pt, diamond Ge and diamond Si.", "No moments survive from a start with parallel spins.", "The band gap is indirect, from Γ to the zone-boundary point k = (0, 0.5, 0). The least direct gap lies at Γ. Here k is in the reciprocal axes of the conventional cell.", "Its band edges weren't searched for again with spin–orbit coupling, so its gap with that may be too wide."]}, "run_times": {"relaxation_and_ground_state": ["The learned potential PET-MAD, first guess at the structure, which DFT may not use (24 atoms): 9 s on 4 vCPUs (AMD EPYC).", "r²SCAN single point, 2 runs (24 atoms): 21 s (16 k-points) and 66 s (24 k-points, spin-polarised) on 4 vCPUs.", "r²SCAN single point (24 atoms, 100 k-points): 22 s on 16 vCPUs (AMD EPYC).", "r²SCAN relaxation (24 atoms, 24 k-points, 4 steps): 18 s on 16 vCPUs (AMD EPYC).", "r²SCAN single point with band energies, 2 runs (24 atoms, 24 k-points): 15 s (bands at 22 k-points) and 33 s (bands at 64 k-points) on 16 vCPUs (AMD EPYC).", "r²SCAN+SOC single point with band energies (24 atoms, 16 k-points, bands at 13 k-points): 37 s on 16 vCPUs (AMD EPYC).", "Together these used 40 vCPU-minutes."]}}